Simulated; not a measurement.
{"formula": "Ag2Ga2Te3Se", "space_group": "C2", "property": "point defect", "of": {"defect": "Ga vacancy"}, "method": {"name": "HSE06 supercell at one k-point, with the atoms held where r²SCAN+rVV10 left them after a search in PBEsol, and corrected for its size", "program": "VASP 6.6.1, with our DFT code for the band gap and the permittivities, and pydefect 0.10.1 for the correction", "known_error": "This sort of defect wasn't checked systematically, but donors' levels deeper than 0.1 eV were 0.3 eV from measured ones on average, and anion vacancies' 0.5 eV."}, "notes": ["Charges from +1 to −3 were calculated, in a supercell of 48 atoms whose images lie 11.6 Å apart. There, at one mean-value k-point, away from Γ, VASP relaxed 36 defect structures with PBEsol, and then, with r²SCAN+rVV10, the best at each charge that the defect held. A relaxation stops, often at its first step in the second functional, once it is predicted to gain under 4 meV more in the first or 8 meV in the second, and that gain is counted. One that runs out of steps may have up to 50 meV left. The size correction (after Kumagai and Oba) uses a static permittivity of 11.6 to 12.0 by axis.", "At a charge of −1 or above, the vacancy's holes can bond the anions around it in many ways. So further starting structures brought those anions together, or moved one towards the empty site. The most promising new structures, if any, were also relaxed in r²SCAN+rVV10, and count where it finds them clearly lower. A still lower one isn't ruled out.", "Only the nearest neighbours are listed, so longer bonds may be left out.", "The remaining notes are on the crystal's structure and ground state.", "r²SCAN+rVV10 puts Cu's and Ag's filled d levels too high, so such a compound's gap is typically 0.6 to 1.1 eV too narrow, and can close.", "With spin–orbit coupling a gap in r²SCAN+rVV10 is usually too narrow, so it needn't be nearer the real one than the gap without."], "caution": "Some of these results are doubtful; see the notes after them.", "values": {"host_band_gap_eV": 1.26, "stable_charges": [0, -1, -2, -3], "further_charges_may_be_stable": true, "transition_levels": [{"charges": "0/-1", "above_valence_band_eV": null, "below_conduction_band_eV": null}, {"charges": "-1/-2", "above_valence_band_eV": 0.46, "below_conduction_band_eV": 0.8}, {"charges": "-2/-3", "above_valence_band_eV": 0.93, "below_conduction_band_eV": 0.33}]}, "structure": {"cell": {"a": 13.197, "b": 6.291, "c": 6.198, "beta": 117.02}, "sites": [["Ag", "4c", 0.1179, 0, 0.857], ["Ga", "4c", 0.1218, 0.4778, 0.3822], ["Te", "2a", 0, 0.7118, 0], ["Te", "4c", 0.2499, 0.7345, 0.7341], ["Se", "2b", 0, 0.2663, 0.5]], "relaxed_in": "r²SCAN+rVV10", "starting_structure": "a calculated one from the Open Quantum Materials Database"}, "ground_state": {"method": "r²SCAN+rVV10", "program": "our DFT code", "energy_above_hull_meV_per_atom": 9, "magnetic_order": "none"}, "notes_on_the_results": {"notes": ["VASP then ran HSE06 on five of the defect's structures and on the perfect cell, with the atoms held. Those are the states that were stable in r²SCAN or might become so, and the hybrid hasn't tested any other charge. The valence-band top is the perfect cell's highest level, moved by r²SCAN's step from its k-point to the true top, and the gap of 1.3 eV is HSE06's by our DFT code. These values leave out spin–orbit coupling, which narrows the ground state's gap by 0.14 eV.", "A carrier is widely spread in the hybrid. In so small a cell its exchange with itself and the size correction then make its level too deep, so that isn't settled. In our tests such acceptors came out 0.15 to 0.35 eV deeper than measured.", "A charge of +1 isn't counted, since its last carriers may belong to the host, and stay near the defect only in so small a cell. But it may be a real state of the defect.", "As the Fermi level rises through the gap, the defect's charge seems to go from +1 to 0, then −1, then −2, then −3. (+1/0) isn't settled, and came out 0.08 eV above the valence-band top and 1.17 eV below the conduction-band bottom. (0/−1) isn't settled, and came out 0.21 eV above the valence-band top and 1.05 eV below the conduction-band bottom. (−1/−2) lies 0.46 eV above the valence-band top and 0.80 eV below the conduction-band bottom. (−2/−3) lies 0.93 eV above the valence-band top and 0.33 eV below the conduction-band bottom.", "Counting from the valence-band top, the study from r²SCAN+rVV10's energies, in the same gap, has (+1/−1) at 0.19 eV; (−1/−2) at 0.37 eV; (−2/−3) at 0.74 eV. Not all of that study's levels are settled.", "At a charge of −3, its nearest Se (at first 2.44 Å away) moves about 0.1 Å inwards, and its 3 nearest Te (at first 2.62 Å away) move about 0.25 Å inwards. At a charge of −2, with one unpaired electron and 48% of the atoms' spin on two Te, its nearest Se (at first 2.44 Å away) moves about 0.15 Å inwards, and its 3 nearest Te (at first 2.62 Å away) move about 0.3 Å inwards. At a charge of −1, its nearest Se (at first 2.44 Å away) moves about 0.15 Å inwards, and its 3 nearest Te (at first 2.62 Å away) move about 0.3 Å inwards. At a charge of 0, with one unpaired electron and 50% of the atoms' spin on three Te and one Se, its nearest Se (at first 2.44 Å away) moves about 0.15 Å inwards, and its 3 nearest Te (at first 2.62 Å away) move about 0.3 Å inwards. At a charge of +1, one Te atom nearby moves 1.6 Å towards the site, and then has 1 Ga at 2.88 Å, 2 Te at 2.88 to 2.92 Å and 1 Se at 3.37 Å.", "At a charge of 0, −1 and −2 a carrier has a wide orbital, which in so small a cell gains up to 0.10 eV too much by exchange with itself, so it may be bound that much less.", "The study in r²SCAN has these doubts, which the hybrid hasn't tested. With the Fermi level at the conduction-band bottom, Ag on Ga's site and a distant vacancy of Ag together cost 0.8 eV less, so there this vacancy may turn into such a pair.", "In r²SCAN another spin lay about as low at a charge of −1. The hybrid wasn't run with that spin, so such a charge may be more stable than it seems here."]}, "run_times": {"this_property": ["Our DFT code, r²SCAN single point, 2 runs (8 atoms): 12 s (48 k-points) and 27 s (180 k-points) on 4 vCPUs (AMD EPYC).", "Our DFT code, r²SCAN single point with band energies (8 atoms, 120 k-points, bands at 157 k-points): 16 s on 16 vCPUs (AMD EPYC).", "Our DFT code, r²SCAN single point with band energies, 2 runs (8 atoms): 22 s (120 k-points, bands at 5 k-points) and 23 s (75 k-points, bands at 4 k-points) on 4 vCPUs (AMD EPYC).", "Our DFT code, HSE06 single point with band energies (8 atoms, 75 k-points, bands at 1 k-point): 2.2 min on 16 vCPUs (AMD EPYC).", "Our DFT code, HSE06 single point (8 atoms, 75 k-points): 2.1 min on 16 vCPUs (AMD EPYC).", "Our DFT code, r²SCAN DFPT Γ-point phonons, permittivity and Born charges with their ground state (8 atoms, 180 k-points, further k-points of its own for the field's response): 4.6 min on 16 vCPUs (AMD EPYC).", "pydefect, finite-size charge corrections, 42 runs: 2 to 3 s each on 4 vCPUs, summing to 1.8 min.", "Its runs, timed or not, include those on the perfect crystal, and the semilocal search for the defect's structures."]}}